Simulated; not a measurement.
{"formula": "Sc6Rh2O", "space_group": "P2_1/c", "property": "electric field gradients and quadrupole couplings", "method": {"name": "r²SCAN", "program": "dft", "known_error": "In our tests on 74 crystals, none a known magnet or with a U, 83 quadrupole couplings lay typically 10% from the measured ones, but small ones can be far off, and in four salts with nearly degenerate d orbitals Fe's Mössbauer splittings were mostly 1.6 to 3 times too large."}, "notes": ["The gradients are for atoms at rest. Vzz is the tensor's principal value of largest size. A coupling is the size of eQVzz/h, for the isotope's tabulated quadrupole moment Q (Stone, IAEA, INDC(NDS)-0833, 2021). A site's number counts its element's sites in the structure's order.", "The gradients are those of the magnetic state, whose order, uneven filling of the orbitals or slight distortion can give a site a gradient or an asymmetry that the structure's symmetry forbids. Where it makes a site's atoms differ, the largest is given. An NQR line leaves out the hyperfine field of that order, which would split it."], "caution": "Some of these results are doubtful; see the notes after them.", "structure": {"cell": {"a": 5.933, "b": 8.307, "c": 8.037, "beta": 123.65}, "sites": [["Sc", "4e", 0.1832, 0.0397, 0.3305], ["Sc", "4e", 0.215, 0.7407, 0.5654], ["Sc", "4e", 0.3432, 0.1283, 0.03], ["Rh", "4e", 0.2664, 0.078, 0.6826], ["O", "2a", 0, 0, 0]], "relaxed_in": "r²SCAN", "starting_structure": "a calculated one from the Alexandria database"}, "values": {"sites": {"Sc1": {"Vzz_1e21_V_per_m2": 3.04, "asymmetry": 0.74, "Vzz_axis": "at 88° to its shortest bond (to O)", "isotope": "45Sc", "quadrupole_coupling_size_MHz": 16.2, "highest_NQR_line_MHz": 3.27}, "Sc2": {"Vzz_1e21_V_per_m2": 4.41, "asymmetry": 0.98, "isotope": "45Sc", "quadrupole_coupling_size_MHz": 23.5, "highest_NQR_line_MHz": 4.5}, "Sc3": {"Vzz_1e21_V_per_m2": -1.59, "asymmetry": 0.95, "Vzz_axis": "at 71° to its shortest bond (to O)", "isotope": "45Sc", "quadrupole_coupling_size_MHz": 8.44, "highest_NQR_line_MHz": 1.63}, "Rh": {"Vzz_1e21_V_per_m2": 14.8, "asymmetry": 0.06}, "O": {"Vzz_1e21_V_per_m2": -1.07, "asymmetry": 0.37, "isotope": "17O", "quadrupole_coupling_size_MHz": 0.66, "highest_NQR_line_MHz": 0.193}}}, "ground_state": {"method": "r²SCAN", "program": "dft", "energy_above_hull_meV_per_atom": 33, "magnetic_order": "ferromagnetic", "kind_of_order_is_decided_in_this_method": false}, "notes_on_the_results": {"notes": ["At Rh and O, a coarser mesh of k-points may change the gradient by up to a quarter, or by 0.04 × 10²¹ V/m² where it is small.", "Where the asymmetry is near 1, Vzz's sign and axis say little.", "The remaining notes are on the crystal's structure and ground state.", "The magnetic order is undecided, since the lowest states are too close to rank with confidence. DFT often gives a metal weak moments that the real one lacks, so this one's may not be real."]}, "run_times": {"this_property": ["r²SCAN single point with electric field gradients, 2 runs (18 atoms, spin-polarised): 78 s (270 k-points) and 97 s (560 k-points) on 16 vCPUs."]}}